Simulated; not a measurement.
{"formula": "ScPd5S", "space_group": "P4/mmm", "property": "orbital make-up of the electronic states", "method": {"name": "r²SCAN, with Löwdin's projections of the states", "program": "our DFT code", "known_error": "In our tests on 61 crystals, our DFT code and VASP agreed within 0.05 eV on a centre and 1 point on a share nine times in ten, but another choice of orbitals often changes a share by 10 to 60% of itself, and typically moves a centre by 0.1 eV, or by 0.3 for an early metal's d and 0.7 for a metal's p."}, "notes": ["Our DFT code projects the states on free atoms' orbitals, made orthogonal by Löwdin's method, and our own script averages over energy, so counts and shares are approximate.", "A shell's centre is the mean energy of the middle 80% of its filled states, over all its element's atoms, and its marks are the means around their 10% and 90% points. Its count includes its share of the bonds, so a formally empty shell has one too.", "Energies are from the Fermi level, and states are counted down to −12 eV, or −17 for Sc 3d and S 3p. A shell may have gaps between its marks, so its centre is a mean and needn't be a level. Weight in a distant band can pull a mark far out, and the centre too.", "Densities of states are of both spins, and are converged to about 5%, except beside narrow peaks and in dips. Those at the Fermi level are averaged over about 0.1 eV, so beside a steep edge they take in its tail.", "The rest of the states lies in shells that aren't named, such as most elements' outer s, or in no orbital, as between the atoms. Most metals' empty p shells aren't projected on, so their neighbours' counts and shares take in part of that weight.", "The d shell of Sc is wide enough to take in part of the neighbours' states, so its weight in the filled states and at the Fermi level can be too high."], "values": {"filled_shells": {"Sc 3d": {"electrons_per_atom": 1.6, "centre_eV": -3.08, "lower_mark_eV": -4.8, "upper_mark_eV": -1.1}, "Pd 4d": {"electrons_per_atom": 9.3, "centre_eV": -3.22, "lower_mark_eV": -5.1, "upper_mark_eV": -1.5}, "S 3p": {"electrons_per_atom": 4.4, "centre_eV": -5.92, "lower_mark_eV": -7.3, "upper_mark_eV": -1.2}}, "states_at_the_fermi_level_per_eV_per_atom": 0.55, "mean_states_per_eV_per_atom_in_ranges_from_the_fermi_level": {"−1.5 to 0 eV": 0.57, "−0.3 to 0 eV": 0.41, "0 to 0.3 eV": 0.44, "0 to 1.5 eV": 0.36}, "shares_at_the_fermi_level_percent": {"Pd 4d": 52, "S 3p": 19, "Sc 3d": 10, "the rest": 19}, "states_at_the_fermi_level_per_eV_per_atom_of_its_element": {"Sc 3d": 0.38, "Pd 4d": 0.4, "S 3p": 0.72}}, "structure": {"cell": {"a": 3.989, "c": 6.898}, "sites": [["Sc", "1a", 0, 0, 0], ["Pd", "1c", 0.5, 0.5, 0], ["Pd", "4i", 0, 0.5, 0.2862], ["S", "1d", 0.5, 0.5, 0.5]], "relaxed_in": "r²SCAN", "starting_structure": "a calculated one, made by putting other elements into a structure from the Materials Project or the Crystallography Open Database and relaxing it with the learned potential PET-OMat"}, "ground_state": {"method": "r²SCAN", "program": "our DFT code", "energy_above_hull_meV_per_atom": 71, "magnetic_order": "none"}, "notes_on_the_results": {"notes": ["Within 1.5 eV of the Fermi level the density of states, per eV and atom and averaged over about 0.1 eV, is highest (1.11) at −1.35 eV. Within 1.5 eV of the Fermi level it is lowest (0.25) at +0.40 eV."]}, "run_times": {"this_property": ["Our DFT code, r²SCAN single point with density of states (7 atoms, 405 k-points, 2,890-point k-mesh for the density of states): 32 s on 4 vCPUs (AMD EPYC)."]}}